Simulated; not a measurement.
{"formula": "Cu15Si4", "space_group": "I-43d", "property": "phonon spectrum", "method": {"name": "harmonic phonons by finite displacements in r²SCAN", "program": "The DFT code for the forces and phonopy 4.13 for the interpolation, with our own scripts for the force constants and sums", "known_error": "In our tests on crystals that r²SCAN makes metals without moments, the entropy at 298 K was typically 2% from the measured one and at worst 13% too low (13 crystals), the highest optical frequency at Γ, without any longitudinal shift, typically 4% and at worst 14% (14), and the zone's boundary wasn't tested."}, "notes": ["The force constants are from frozen waves at 3 distinct wavevectors, on a superlattice that is at least 16 Å across.", "The k-mesh stands for a supercell 38 Å across, and not the 48 or more that we aim at in a metal, to keep within our limits on one calculation's memory and time.", "The electrons are smeared by 0.15 eV, which weakens any anomaly that comes from the Fermi surface.", "The sums over the modes are given whether or not the crystal survives to each temperature, and leave out anharmonicity, thermal expansion and the electrons' part.", "The k-points can move a metal's low modes far: in our tests a denser mesh raised one by half in one metal, and made a large imaginary one real in another.", "An instability that the Fermi surface causes between the calculated wavevectors could be missed, as could a weak one to a uniform strain.", "The Debye temperature is that of a Debye spectrum with the same mean frequency, and can lie far from the usual one, which rests on the sound waves.", "The dispersion's lines are in the reciprocal axes of the conventional cell, and run from Γ up to the wave that doubles the primitive cell. A point with * is interpolated, which is least sure for the lowest branches, and can make a real mode imaginary. Only the lowest and the highest modes are listed, and … stands for the rest."], "structure": {"cell": {"a": 9.613}, "sites": [["Cu", "12a", 0.375, 0, 0.25], ["Cu", "48e", 0.0388, 0.3874, 0.1626], ["Si", "16c", 0.2059, 0.2059, 0.2059]], "relaxed_in": "r²SCAN", "starting_structure": "a measured one from the Crystallography Open Database"}, "values": {"has_imaginary_modes": false, "highest_frequency_cm-1": 330, "optical_frequencies_at_gamma_cm-1": [46, 46, 46, 70, 70, 70, 78, 78, 78, 89, 89, 89, 98, 98, 102, 102, 102, 103, 103, 103, 104, 104, 104, 117, 117, 117, 120, 121, 136, 136, 137, 137, 137, 143, 144, 144, 144, 150, 150, 150, 157, 157, 157, 158, 158, 160, 160, 160, 175, 175, 175, 177, 177, 177, 177, 177, 177, 181, 181, 197, 197, 197, 198, 198, 198, 200, 200, 206, 206, 206, 207, 211, 211, 211, 224, 224, 224, 230, 230, 230, 235, 235, 235, 235, 235, 255, 263, 289, 289, 289, 291, 306, 306, 306, 308, 308, 308, 312, 318, 318, 318, 321, 321, 323, 323, 323, 324, 324, 324, 330, 330], "frequencies_at_zone_boundary_cm-1": {"H": [40, 40, 77, 77, 77, 77, 77, 77, 82, 82, 82, 82, 89, 89, 89, 89, 89, 89, 104, 104, 104, 104, 104, 104, 113, 113, 127, 127, 127, 127, 127, 127, 128, 128, 128, 128, 140, 140, 140, 140, 140, 140, 159, 159, 159, 159, 159, 159, 163, 163, 163, 163, 170, 170, 170, 170, 170, 170, 189, 189, 190, 190, 190, 190, 190, 190, 199, 199, 199, 199, 201, 201, 201, 201, 201, 201, 227, 227, 227, 227, 227, 227, 237, 237, 237, 237, 237, 237, 254, 254, 291, 291, 298, 298, 298, 298, 298, 298, 311, 311, 311, 311, 320, 320, 320, 320, 320, 320, 326, 326, 326, 326, 326, 326], "N": [52, 52, 56, 56, 56, 56, 63, 63, 73, 73, 79, 79, 93, 93, 95, 95, 96, 96, 98, 98, 104, 104, 106, 106, 112, 112, 117, 117, 121, 121, 126, 126, 127, 127, 129, 129, 137, 137, 150, 150, 151, 151, 153, 153, 156, 156, 159, 159, 163, 163, 167, 167, 168, 168, 173, 173, 177, 177, 180, 180, 183, 183, 188, 188, 193, 193, 194, 194, 198, 198, 202, 202, 209, 209, 211, 211, 221, 221, 222, 222, 232, 232, 235, 235, 238, 238, 245, 245, 247, 247, 287, 287, 295, 295, 296, 296, 308, 308, 308, 308, 312, 312, 314, 314, 320, 320, 321, 321, 323, 323, 326, 326, 329, 329]}, "dispersion_cm-1": {"(ζ, 0, 0)": {"ζ = 0": [0, 0, 0, 46, 46, 46, 70, 70, 70, 78, 78, 78, 89, 89, 89, 98, 98, 102, 102, 102, 103, 103, 103, 104, 104, 104, 117, 117, 117, 120, 121, 136, 136, 137, 137, 137, "…", 318, 318, 318, 321, 321, 323, 323, 323, 324, 324, 324, 330, 330], "ζ = 1/2*": [45, 45, 56, 56, 59, 66, 66, 67, 76, 80, 80, 83, 84, 91, 91, 94, 94, 97, 102, 103, 103, 103, "…", 322, 325, 326, 326, 329, 330], "ζ = 1": [40, 40, 77, 77, 77, 77, 77, 77, 82, 82, 82, 82, 89, 89, 89, 89, 89, 89, 105, 105, 105, 105, 105, 105, 113, 113, 127, 127, 127, 127, 127, 127, 128, 128, 128, 128, 140, 140, 140, 140, 140, 140, 159, 159, 159, 159, 159, 159, 163, 163, 163, 163, 170, 170, 170, 170, 170, 170, 189, 189, 190, 190, 190, 190, 190, 190, 199, 199, 199, 199, "…", 291, 291, 298, 298, 298, 298, 298, 298, 311, 311, 311, 311, 320, 320, 320, 320, 320, 320, 326, 326, 326, 326, 326, 326]}, "(ζ, ζ, 0)": {"ζ = 0": [0, 0, 0, 46, 46, 46, 70, 70, 70, 78, 78, 78, 89, 89, 89, 98, 98, 102, 102, 102, 103, 103, 103, 104, 104, 104, 117, 117, 117, 120, 121, 136, 136, 137, 137, 137, "…", 318, 318, 318, 321, 321, 323, 323, 323, 324, 324, 324, 330, 330], "ζ = 1/4*": [30, 35, 49, 51, 54, 65, 65, 66, 67, 73, 78, 79, 88, 91, 92, "…", 324, 325, 325, 329, 330], "ζ = 1/2": [52, 52, 55, 55, 56, 56, 63, 63, 73, 73, 79, 79, 93, 93, 95, 95, 96, 96, 99, 99, 104, 104, 106, 106, 112, 112, 117, 117, 121, 121, "…", 320, 320, 321, 321, 323, 323, 326, 326, 329, 329]}, "(ζ, ζ, ζ)": {"ζ = 0": [0, 0, 0, 46, 46, 46, 70, 70, 70, 78, 78, 78, 89, 89, 89, 98, 98, 102, 102, 102, 103, 103, 103, 104, 104, 104, 117, 117, 117, 120, 121, 136, 136, 137, 137, 137, "…", 318, 318, 318, 321, 321, 323, 323, 323, 324, 324, 324, 330, 330], "ζ = 1/2*": [50, 50, 50, 50, 66, 66, 70, 70, 72, 72, 72, 72, 85, 85, 85, 85, 97, 97, 104, 104, 104, 104, 105, 105, 118, 118, 118, 118, 119, 119, 128, 128, 128, 128, 130, 130, 142, 142, 142, 142, 153, 153, 154, 154, "…", 308, 308, 308, 308, 317, 317, 317, 317, 318, 318, 326, 326, 326, 326, 329, 329], "ζ = 1": [40, 40, 77, 77, 77, 77, 77, 77, 82, 82, 82, 82, 89, 89, 89, 89, 89, 89, 105, 105, 105, 105, 105, 105, 113, 113, 127, 127, 127, 127, 127, 127, 128, 128, 128, 128, 140, 140, 140, 140, 140, 140, 159, 159, 159, 159, 159, 159, 163, 163, 163, 163, 170, 170, 170, 170, 170, 170, 189, 189, 190, 190, 190, 190, 190, 190, 199, 199, 199, 199, "…", 291, 291, 298, 298, 298, 298, 298, 298, 311, 311, 311, 311, 320, 320, 320, 320, 320, 320, 326, 326, 326, 326, 326, 326]}}, "density_of_states": {"bin_width_cm-1": 20, "percent_of_modes": [0, 0, 4, 6, 7, 8, 8, 9, 10, 9, 7, 8, 4, 0, 4, 9, 8]}, "mean_frequency_cm-1": 186, "mean_frequency_by_element_cm-1": {"Cu": 160, "Si": 284}, "debye_temperature_of_the_mean_frequency_K": 357, "widest_gap_cm-1": 24, "branch_groups": [{"branches": 90, "range_cm-1": [0, 263], "kinetic_energy_percent": {"Cu": 94}}, {"branches": 24, "range_cm-1": [287, 330], "kinetic_energy_percent": {"Si": 78, "Cu": 22}}], "zero_point_energy_meV_per_atom": 34.6, "vibrational_free_energy_meV_per_atom": {"50 K": 34, "100 K": 31, "200 K": 14, "298 K": -14, "600 K": -141, "1000 K": -369}, "vibrational_entropy_J_per_K_mol_atoms": {"50 K": 2.9, "100 K": 9.9, "200 K": 22.5, "298 K": 31.4, "600 K": 48.1, "1000 K": 60.7}, "isochoric_heat_capacity_J_per_K_mol_atoms": {"50 K": 6.2, "100 K": 14.5, "200 K": 21.2, "298 K": 23.1, "600 K": 24.5, "1000 K": 24.8}, "isochoric_specific_heat_at_298_K_J_per_g_K": 0.412, "mean_on_site_force_constant_N_per_m": {"Cu": 112, "Si": 140}, "rms_displacement_along_one_axis_at_298_K_Å": {"Cu": 0.094, "Si": 0.076}, "rms_displacement_along_one_axis_at_0_K_Å": {"Cu": 0.045, "Si": 0.048}}, "ground_state": {"method": "r²SCAN", "program": "dft", "energy_above_hull_meV_per_atom": 2, "magnetic_order": "none"}, "notes_on_the_results": {"notes": ["The zone's boundary is listed only where a wave doubles the cell. The softest mode there has 99% of its kinetic energy on Cu. Cu moves furthest."]}, "run_times": {"this_property": ["r²SCAN single point (38 atoms, 128 k-points): 2.4 min on 4 vCPUs (AMD EPYC).", "r²SCAN single point, 44 runs: from 2.5 min (38 atoms, 128 k-points) to 12 min (76 atoms, 4×4×4 k-mesh) on 16 vCPUs (AMD EPYC), summing to 4.3 h.", "phonopy, phonon spectrum and thermal properties from given force constants (38 atoms): 2 s on 4 vCPUs (Intel Xeon).", "phonopy, phonon density of states from given force constants (38 atoms): 1 s on 4 vCPUs (Intel Xeon).", "phonopy, phonon dispersion from given force constants (38 atoms): 1 s on 4 vCPUs (Intel Xeon).", "Together these used 69 vCPU-hours."]}}